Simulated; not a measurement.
{"formula": "Sr4Hf3SnO12", "space_group": "P-1", "property": "point defect", "of": {"defect": "Sr vacancy", "site": ["Sr", "2i", 0.4955, 0.0256, 0.2514]}, "method": {"name": "r²SCAN supercell at one k-point, searched from several starting structures in PBEsol, corrected for its size, and set against HSE06's band edges", "program": "VASP 6.6.1, with our DFT code for the band edges and the permittivity, and pydefect 0.10.1 for the correction", "known_error": "This sort of defect wasn't checked systematically, but donors' levels deeper than 0.1 eV were 0.4 eV from measured ones on average, and anion vacancies' 0.6 eV, and localised holes were up to 0.8 eV too deep; formation energies were 0.5 eV off for Schottky and Frenkel pairs, nearly all in halides, and a like calculation of neutral oxygen vacancies was 0.8 eV off."}, "notes": ["The remaining notes are on the crystal's structure and ground state.", "The gap in r²SCAN is typically 20 to 30% too narrow, by our tests."], "caution": "Some of these results are doubtful; see the notes after them.", "values": {"host_band_gap_eV": 5.93, "stable_charges": [3, 2, -1, -2], "further_charges_may_be_stable": true, "transition_levels": [{"charges": "+3/+2", "above_valence_band_eV": 0.09, "below_conduction_band_eV": 5.84}, {"charges": "+2/-1", "above_valence_band_eV": 0.55, "below_conduction_band_eV": 5.38}, {"charges": "-1/-2", "above_valence_band_eV": 1.19, "below_conduction_band_eV": 4.74, "kind": "hole localised at the defect"}], "formation_energy_with_fermi_level_at_valence_band_top_eV": {"+3": 3.1, "+2": 3.19, "0": 4.65, "-1": 4.83, "-2": 6.02}, "formation_energy_with_fermi_level_in_mid_gap_eV": 0.09, "growth_for_these_energies": {"favours_the_defect": "most", "chemical_potentials_from_elements_at_0_K_eV": {"Sr": -5.75}, "in_equilibrium_with": ["O₂ gas at 1000 K and 1 bar", "solid Sr₂HfSnO₆ from Alexandria", "solid HfO₂ from the Materials Project"]}, "opposite_growth": {"chemical_potentials_from_elements_at_0_K_eV": {"Sr": -2.68}, "in_equilibrium_with": ["elemental Sn", "solid SrHfO₃ from the Materials Project", "solid Sr₂SnO₄ from the Materials Project"], "adds_to_formation_energy_eV": 3.07}, "unpaired_electrons": {"+3": 1, "+2": 0, "-1": 1, "-2": 0}, "capture_of_a_carrier": {"charge_before": -1, "captures": "electron", "zero_phonon_line_eV": 4.74, "relaxation_energy_eV": 1.18, "mean_phonon_energy_meV": 49, "huang_rhys_factor": 24.2, "classical_barrier_to_nonradiative_capture_eV": 2.69, "emission_peak_if_radiative_eV": 3.56, "emission_width_at_300_K_eV": 0.66}}, "structure": {"cell": {"a": 5.757, "b": 5.779, "c": 8.146, "alpha": 90.03, "beta": 90.02, "gamma": 90.03}, "sites": [["Sr", "2i", 0.0061, 0.5249, 0.2511], ["Sr", "2i", 0.4955, 0.0256, 0.2514], ["Hf", "1a", 0, 0, 0], ["Hf", "1b", 0, 0, 0.5], ["Hf", "1e", 0.5, 0.5, 0], ["Sn", "1h", 0.5, 0.5, 0.5], ["O", "2i", 0.0668, 0.0145, 0.7498], ["O", "2i", 0.215, 0.285, 0.035], ["O", "2i", 0.2227, 0.2787, 0.4638], ["O", "2i", 0.2792, 0.7775, 0.4647], ["O", "2i", 0.2851, 0.7848, 0.0346], ["O", "2i", 0.4323, 0.5134, 0.749]], "relaxed_in": "r²SCAN", "starting_structure": "a guess, made by putting other elements into another crystal's structure, and relaxing or resizing it with learned potentials"}, "ground_state": {"method": "r²SCAN", "program": "our DFT code", "energy_above_hull_meV_per_atom": 0, "magnetic_order": "none"}, "notes_on_the_results": {"notes": ["Charges from +4 to −2 were calculated, in a supercell of 80 atoms whose images lie 11.5 Å apart. There, at one mean-value k-point, away from Γ, VASP relaxed 63 defect structures with PBEsol, and then, with r²SCAN, the best at each charge that the defect held. A relaxation stops, often at its first step in the second functional, once it is predicted to gain under 4 meV more in the first or 8 meV in the second, and that gain is counted. One that runs out of steps may have up to 50 meV left. The size correction (after Kumagai and Oba) uses a static permittivity of 23 to 28 by axis. Of two sites it is on the one that is lowest at a charge of −2, by 0.01 eV in PBEsol. Its other charges were started only there, and on another site its levels may differ.", "Aligned by the mean electrostatic potential, HSE06's valence-band top lies 0.75 eV below r²SCAN's, and its conduction-band bottom 0.25 eV above r²SCAN's, whose gap is 4.93 eV with the supercell's settings. These values leave out spin–orbit coupling, which hardly changes the ground state's gap. Unless it is said below, a deep level stays put while those edges move, so its depth changes by that edge's shift.", "The level (+2/−1) is where those two charges cross, but the charge +1 may be stable between them, since its electron might trap itself in so polar a crystal, and no distortion that would trap it was calculated. Whatever that state's energy, the charges +2 and 0 cross 0.73 eV above the valence-band top and 5.20 eV below the conduction-band bottom. At the level (−1/−2) the hole is localised on a single O (one with 2 Hf and 3 Sr neighbours). Its energy is taken from the orbital that it empties, in the distorted cell with that orbital filled, since r²SCAN would spread it out, and moves with the valence-band top from r²SCAN to HSE06.", "At a charge of −2, its 8 nearest O (at first 2.53 to 2.88 Å away) move about 0.15 Å outwards. At a charge of +2, one O atom nearby moves 2.0 Å, and then has 2 O at 1.47 to 1.50 Å. At a charge of +3, with one unpaired electron and 88% of the atoms' spin on two O, one O atom nearby moves 1.1 Å, and then has 1 O at 1.34 Å, while 4 other O atoms move 0.6 to 1.0 Å, and 4 atoms have between them formed 2 O–O bonds of 1.34 to 1.52 Å. At a charge of −1 the defect has the localised hole. 74% of its orbital is on one O. The O's 2 bonds to Hf, of 2.03 Å, lengthen by 0.14 Å, and its 3 bonds to Sr, of 2.66 to 3.08 Å, lengthen by between 0.02 and 0.21 Å.", "At a charge of 0 it or the atoms near it can rearrange, but the best such structure that was found misses being stable by 0.37 eV where it comes nearest: one O atom nearby moves 1.4 Å, and then has 1 O at 1.52 Å.", "At a charge of −1 the defect can capture an electron from the conduction-band bottom, which frees 4.74 eV. The atoms then move, by 3.2 amu^½ Å in mass-weighted distance, and give 1.18 eV to phonons, so the emission peaks at 3.56 eV. Of that relaxation, 0.35 eV is the correction for the cell's size, mostly for the ions' polarisation beyond it. The motion and its forces are only those within the cell. By the forces that set off that motion, the phonons' mean energy is 49 meV, and so the Huang–Rhys factor is 24. That makes the band 0.56 eV wide at half its height in the cold, and 0.66 eV at 300 K. The two states' parabolas cross 2.7 eV up, which is the classical barrier to capture without light. Any error in HSE06's gap passes into these energies. Stiff modes rule the phonons' mean energy, so the Huang–Rhys factor is a lower bound. The electron is taken from its band's edge, though by this method it first traps itself in this crystal, by 0.69 eV, which would lower the zero-phonon line by as much. In our tests in GaN, this method's emission peaks were 0.15 to 0.9 eV too low.", "At a charge of +4 at least one starting structure didn't settle, or rearranged the whole cell, and is left out. At a charge of 0 or above, the vacancy's holes can bond the anions around it in many ways. So further starting structures brought those anions together, or moved one towards the empty site. The most promising new structures, if any, were also relaxed in r²SCAN, and count where it finds them clearly lower. A still lower one isn't ruled out. That near the valence-band top, and at so high a charge, (+3/+2) may not lie in the gap at all, given the error of the correction for the cell's size.", "These further numbers aren't settled. A state at a charge of +1 isn't counted, since this method can't put a further, loosely held hole on the same footing as the trapped first one. If it is counted, then by r²SCAN's own states, at +4, +3, +2, +1, 0 and −2, without the trapped one, (+2/−2) lies 0.71 eV above the valence-band top, and the metastable (+2/+1) lies 1.39 eV above the valence-band top. A carrier in a wide orbital is counted from its band edge there, and moves with it from r²SCAN to HSE06. The energy of so spread a hole depends on the cell. At its one k-point, the perfect crystal's highest filled level lies 0.03 eV below the valence-band top.", "By this method a hole also traps itself in the perfect crystal, by 0.52 eV, so no more than the rest of its depth binds it to the defect.", "O₂ is taken as no richer than at 1000 K and 1 bar, and all else is at 0 K. With the Fermi level less than 2.92 eV below the conduction-band bottom its energy is below zero, so it would form until it had pushed the Fermi level back.", "The level (+3/+2) lies inside r²SCAN's own valence band, and would leave the gap if it moved with that edge to HSE06's. By this method, the last hole at a charge of +3 is bound hardly more deeply, if at all, than one that traps itself in the perfect crystal, which gains 0.52 eV with its self-interaction avoided. So it may belong or pass to the host, and that charge may not be stable. Only the nearest neighbours are listed, so longer bonds may be left out. HSE06 often makes so wide a gap too narrow, by a few tenths of an eV or, in the widest, by over 2 eV, so levels may lie further from one edge or both than is given, and one just inside the true gap may be missed. The edges' error also passes into the formation energies of charged states, and of those with a shallow or localised carrier."]}, "run_times": {"this_property": ["Our DFT code, r²SCAN single point (20 atoms, 36 k-points): 15 s on 4 vCPUs (Intel Xeon).", "Our DFT code, HSE06 single point with band energies (20 atoms, 24 k-points, bands at 2 k-points): 1.9 min on 16 vCPUs (AMD EPYC).", "Our DFT code, r²SCAN single point with band energies (20 atoms, 64 k-points, bands at 4 k-points): 11 s on 16 vCPUs (AMD EPYC).", "Our DFT code, r²SCAN DFPT Γ-point phonons, permittivity and Born charges with their ground state (20 atoms, 36 k-points, further k-points of its own for the field's response): 65 s on 16 vCPUs (AMD EPYC).", "pydefect, finite-size charge corrections, 54 runs: 2 to 6 s each on 4 vCPUs, summing to 2.5 min.", "Its runs, timed or not, include those on the perfect crystal, and any on an element, but not those behind its hull of competing phases."]}}